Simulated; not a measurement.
{"series": "Core levels after adsorption of compounds of Al on bare Rh(111)", "what_changes": "the ligands", "about": "These values are gathered from the members' own records, and the series may have further members that aren't given here. A pair of members is compared in the methods that have both. The methods disagree on it if two put it in opposite orders, each by more than any stated margin, and it's otherwise too close to tell if one is within that margin. Signs are counted likewise. A percentage is null where the mean size is within the margin. Agreement between methods doesn't show that they're right.", "quantities": [{"quantity": "Al 2p3/2 binding energy from the Fermi level, in eV", "methods_and_checks": ["Plane-wave PAW DFT in VASP 6.6.1, as the difference of total energies with and without a core hole, corrected on a surface for the hole's periodic images. Each functional takes the same structure, which r²SCAN+rVV10 in our DFT code relaxed, mostly from a learned potential's proposal. Each element's binding energies are tied to one measured line, so the functionals' agreement on their size shows little, and it's their changes between members that test them. The runs have a frozen core, and on our test molecules r²SCAN's 2p shifts of Al, Si, P and S were on average 6 to 7% larger than all-electron PySCF's, by up to 0.6 eV, and some metals' were off by as large a share or more. A small shift whose initial- and final-state parts nearly cancel can be off by a larger one. A member with unlike atoms of an element gives the sort that its note names. Unless the quantity names an element, that atom can be of another element from one member to the next, as the one that binds comes first. Outside metals each face has its own zero, its vacuum level, so a change of binding energy between faces includes that of their potentials, and spectra wouldn't show it as it stands. Members can differ in their site and coverage, and their own records have the known errors."], "members": [{"member": "AlCl3", "note": "2p3/2 of Al in AlCl3, bonded to 3 Cl, and to 3 Rh of the surface; its sort is unchecked against measurements", "r²SCAN": 73.59, "RPBE": 73.54, "PBEsol": 73.44}, {"member": "AlMeCl2", "note": "2p3/2 of Al in AlMeCl2, bonded to 2 Cl and C, and to 3 Rh of the surface; its sort is unchecked against measurements", "r²SCAN": 73.44, "RPBE": 73.39, "PBEsol": 73.29}, {"member": "AlHMe2", "note": "2p3/2 of Al in AlHMe2, bonded to H and 2 C, and to 3 Rh of the surface; its sort is unchecked against measurements", "r²SCAN": 72.8, "RPBE": 72.83, "PBEsol": 72.74}, {"member": "AlMe2Cl", "note": "2p3/2 of Al in AlMe2Cl, bonded to Cl and 2 C, and to 3 Rh of the surface; its sort is unchecked against measurements", "r²SCAN": 73.42, "RPBE": 73.38, "PBEsol": 73.28}, {"member": "AlMe3", "note": "2p3/2 of Al in AlMe3, bonded to 3 C, and to 3 Rh of the surface; its sort is unchecked against measurements", "r²SCAN": 72.75, "RPBE": 72.78, "PBEsol": 72.68}, {"member": "AlH3(NMe3)", "note": "2p3/2 of Al in AlH3(NMe3), bonded to 3 H and N, and to 3 Rh of the surface; its own record has a doubt; its sort is unchecked against measurements", "r²SCAN": 73.34, "RPBE": 73.35, "PBEsol": 73.23}, {"member": "AlMe2(OiPr)", "note": "2p3/2 of Al in AlMe2(OiPr), bonded to O and 2 C, and to 2 Rh of the surface; its own record has a doubt; its sort is unchecked against measurements", "r²SCAN": 72.79, "RPBE": 72.81, "PBEsol": 72.72}, {"member": "Al(NMe2)3", "note": "2p3/2 of Al in Al(NMe2)3, bonded to 3 N, and to 3 Rh of the surface; its sort is unchecked against measurements", "r²SCAN": 73.39, "RPBE": 73.37, "PBEsol": 73.24}], "agreement": {"margin": 0.1, "all methods": {"on_each_member's_sign": {"agree": 8, "disagree": 0}, "on_each_pair's_order": {"agree": 19, "disagree": 0, "too_close_to_tell": 9}}, "RPBE against r²SCAN": {"on_each_member's_sign": {"agree": 8, "disagree": 0}, "on_each_pair's_order": {"agree": 19, "disagree": 0, "too_close_to_tell": 9}, "mean_difference": -0.00875, "mean_absolute_difference_as_percent_of_the_mean_size": 0.0, "mean_absolute_difference_in_changes_between_members_as_percent_of_their_mean_size": 10.6}, "PBEsol against r²SCAN": {"on_each_member's_sign": {"agree": 8, "disagree": 0}, "on_each_pair's_order": {"agree": 19, "disagree": 0, "too_close_to_tell": 9}, "mean_difference": -0.113, "mean_absolute_difference_as_percent_of_the_mean_size": 0.2, "mean_absolute_difference_in_changes_between_members_as_percent_of_their_mean_size": 11.8}}}, {"quantity": "shift of the named atom's line from the free molecule's, in eV", "methods_and_checks": ["Plane-wave PAW DFT in VASP 6.6.1, as the difference of total energies with and without a core hole, corrected on a surface for the hole's periodic images. Each functional takes the same structure, which r²SCAN+rVV10 in our DFT code relaxed, mostly from a learned potential's proposal. Each element's binding energies are tied to one measured line, so the functionals' agreement on their size shows little, and it's their changes between members that test them. The runs have a frozen core, and on our test molecules r²SCAN's 2p shifts of Al, Si, P and S were on average 6 to 7% larger than all-electron PySCF's, by up to 0.6 eV, and some metals' were off by as large a share or more. A small shift whose initial- and final-state parts nearly cancel can be off by a larger one. A member with unlike atoms of an element gives the sort that its note names. Unless the quantity names an element, that atom can be of another element from one member to the next, as the one that binds comes first. Outside metals each face has its own zero, its vacuum level, so a change of binding energy between faces includes that of their potentials, and spectra wouldn't show it as it stands. Members can differ in their site and coverage, and their own records have the known errors."], "members": [{"member": "AlCl3", "note": "2p3/2 of Al in AlCl3, bonded to 3 Cl, and to 3 Rh of the surface; counted from free AlCl3's Al bonded to 3 Cl; its sort is unchecked against measurements", "r²SCAN": -3.91, "RPBE": -3.88, "PBEsol": -3.68}, {"member": "AlMeCl2", "note": "2p3/2 of Al in AlMeCl2, bonded to 2 Cl and C, and to 3 Rh of the surface; counted from free AlMeCl2's Al bonded to C and 2 Cl; its sort is unchecked against measurements", "r²SCAN": -2.97, "RPBE": -3.0, "PBEsol": -2.81}, {"member": "AlHMe2", "note": "2p3/2 of Al in AlHMe2, bonded to H and 2 C, and to 3 Rh of the surface; counted from free AlHMe2's Al bonded to H and 2 C; its sort is unchecked against measurements", "r²SCAN": -1.86, "RPBE": -1.95, "PBEsol": -1.75}, {"member": "AlMe2Cl", "note": "2p3/2 of Al in AlMe2Cl, bonded to Cl and 2 C, and to 3 Rh of the surface; counted from free AlMe2Cl's Al bonded to 2 C and Cl; its sort is unchecked against measurements", "r²SCAN": -1.9, "RPBE": -1.99, "PBEsol": -1.8}, {"member": "AlMe3", "note": "2p3/2 of Al in AlMe3, bonded to 3 C, and to 3 Rh of the surface; counted from free AlMe3's Al bonded to 3 C; its sort is unchecked against measurements", "r²SCAN": -1.45, "RPBE": -1.53, "PBEsol": -1.35}, {"member": "AlH3(NMe3)", "note": "2p3/2 of Al in AlH3(NMe3), bonded to 3 H and N, and to 3 Rh of the surface; counted from free AlH3(NMe3)'s Al bonded to 3 H and N; its own record has a doubt; its sort is unchecked against measurements", "r²SCAN": -0.01, "RPBE": -0.13, "PBEsol": 0.1}, {"member": "AlMe2(OiPr)", "note": "2p3/2 of Al in AlMe2(OiPr), bonded to O and 2 C, and to 2 Rh of the surface; counted from free AlMe2(OiPr)'s Al bonded to O and 2 C; its own record has a doubt; its sort is unchecked against measurements", "r²SCAN": -1.52, "RPBE": -1.56, "PBEsol": -1.37}, {"member": "Al(NMe2)3", "note": "2p3/2 of Al in Al(NMe2)3, bonded to 3 N, and to 3 Rh of the surface; counted from free Al(NMe2)3's Al bonded to 3 N; its sort is unchecked against measurements", "r²SCAN": -0.15, "RPBE": -0.26, "PBEsol": -0.03}], "agreement": {"margin": 0.1, "all methods": {"on_each_member's_sign": {"agree": 6, "disagree": 0, "too_close_to_tell": 2}, "on_each_pair's_order": {"agree": 26, "disagree": 0, "too_close_to_tell": 2}}, "RPBE against r²SCAN": {"on_each_member's_sign": {"agree": 7, "disagree": 0, "too_close_to_tell": 1}, "on_each_pair's_order": {"agree": 26, "disagree": 0, "too_close_to_tell": 2}, "mean_difference": -0.0662, "mean_absolute_difference_as_percent_of_the_mean_size": 4.3, "mean_absolute_difference_in_changes_between_members_as_percent_of_their_mean_size": 3.7}, "PBEsol against r²SCAN": {"on_each_member's_sign": {"agree": 6, "disagree": 0, "too_close_to_tell": 2}, "on_each_pair's_order": {"agree": 26, "disagree": 0, "too_close_to_tell": 2}, "mean_difference": 0.135, "mean_absolute_difference_as_percent_of_the_mean_size": 7.8, "mean_absolute_difference_in_changes_between_members_as_percent_of_their_mean_size": 3.1}}}, {"quantity": "Cl 2p3/2 binding energy from the Fermi level, in eV", "methods_and_checks": ["Plane-wave PAW DFT in VASP 6.6.1, as the difference of total energies with and without a core hole, corrected on a surface for the hole's periodic images. Each functional takes the same structure, which r²SCAN+rVV10 in our DFT code relaxed, mostly from a learned potential's proposal. Each element's binding energies are tied to one measured line, so the functionals' agreement on their size shows little, and it's their changes between members that test them. The runs have a frozen core, and on our test molecules r²SCAN's 2p shifts of Al, Si, P and S were on average 6 to 7% larger than all-electron PySCF's, by up to 0.6 eV, and some metals' were off by as large a share or more. A small shift whose initial- and final-state parts nearly cancel can be off by a larger one. A member with unlike atoms of an element gives the sort that its note names. Unless the quantity names an element, that atom can be of another element from one member to the next, as the one that binds comes first. Outside metals each face has its own zero, its vacuum level, so a change of binding energy between faces includes that of their potentials, and spectra wouldn't show it as it stands. Members can differ in their site and coverage, and their own records have the known errors."], "members": [{"member": "AlCl3", "note": "2p3/2 of Cl in AlCl3, bonded to Al, and to Rh of the surface; its sort is unchecked against measurements", "r²SCAN": 198.52, "RPBE": 198.54, "PBEsol": 198.52}, {"member": "AlMeCl2", "note": "2p3/2 of Cl in AlMeCl2, bonded to Al, and to Rh of the surface; its sort is unchecked against measurements", "r²SCAN": 198.56, "RPBE": 198.58, "PBEsol": 198.56}, {"member": "AlMe2Cl", "note": "2p3/2 of Cl in AlMe2Cl, bonded to Al; its sort is unchecked against measurements", "r²SCAN": 198.64, "RPBE": 198.64, "PBEsol": 198.59}], "agreement": {"margin": 0.1, "all methods": {"on_each_member's_sign": {"agree": 3, "disagree": 0}, "on_each_pair's_order": {"agree": 0, "disagree": 0, "too_close_to_tell": 3}}, "RPBE against r²SCAN": {"on_each_member's_sign": {"agree": 3, "disagree": 0}, "on_each_pair's_order": {"agree": 0, "disagree": 0, "too_close_to_tell": 3}, "mean_difference": 0.0133, "mean_absolute_difference_as_percent_of_the_mean_size": 0.0, "mean_absolute_difference_in_changes_between_members_as_percent_of_their_mean_size": null}, "PBEsol against r²SCAN": {"on_each_member's_sign": {"agree": 3, "disagree": 0}, "on_each_pair's_order": {"agree": 0, "disagree": 0, "too_close_to_tell": 3}, "mean_difference": -0.0167, "mean_absolute_difference_as_percent_of_the_mean_size": 0.0, "mean_absolute_difference_in_changes_between_members_as_percent_of_their_mean_size": null}}}, {"quantity": "shift from the substrate's own line, of a surface atom that the species has changed, in eV", "methods_and_checks": ["Plane-wave PAW DFT in VASP 6.6.1, as the difference of total energies with and without a core hole, corrected on a surface for the hole's periodic images. Each functional takes the same structure, which r²SCAN+rVV10 in our DFT code relaxed, mostly from a learned potential's proposal. Each element's binding energies are tied to one measured line, so the functionals' agreement on their size shows little, and it's their changes between members that test them. The runs have a frozen core, and on our test molecules r²SCAN's 2p shifts of Al, Si, P and S were on average 6 to 7% larger than all-electron PySCF's, by up to 0.6 eV, and some metals' were off by as large a share or more. A small shift whose initial- and final-state parts nearly cancel can be off by a larger one. A member with unlike atoms of an element gives the sort that its note names. Unless the quantity names an element, that atom can be of another element from one member to the next, as the one that binds comes first. Outside metals each face has its own zero, its vacuum level, so a change of binding energy between faces includes that of their potentials, and spectra wouldn't show it as it stands. Members can differ in their site and coverage, and their own records have the known errors."], "members": [{"member": "AlCl3", "note": "3d5/2 of surface Rh bonded to 9 Rh, and to Cl and Al of the species; its sort is unchecked against measurements", "r²SCAN": -0.22, "RPBE": -0.24, "PBEsol": -0.24}, {"member": "AlMeCl2", "note": "3d5/2 of surface Rh bonded to 9 Rh, and to C and Al of the species; its sort is unchecked against measurements", "r²SCAN": -0.01, "RPBE": -0.06, "PBEsol": -0.1}, {"member": "AlHMe2", "note": "3d5/2 of surface Rh bonded to 9 Rh, and to C and Al of the species; its sort is unchecked against measurements", "r²SCAN": -0.01, "RPBE": -0.06, "PBEsol": -0.09}, {"member": "AlMe2Cl", "note": "3d5/2 of surface Rh bonded to 9 Rh, and to C and Al of the species; its sort is unchecked against measurements", "r²SCAN": -0.01, "RPBE": -0.06, "PBEsol": -0.09}, {"member": "AlMe3", "note": "3d5/2 of surface Rh bonded to 9 Rh, and to C and Al of the species; its sort is unchecked against measurements", "r²SCAN": -0.01, "RPBE": -0.06, "PBEsol": -0.09}, {"member": "AlH3(NMe3)", "note": "3d5/2 of surface Rh bonded to H and 9 Rh, and to Al of the species; its own record has a doubt; its sort is unchecked against measurements", "r²SCAN": 0.08, "RPBE": 0.03, "PBEsol": -0.01}, {"member": "AlMe2(OiPr)", "note": "3d5/2 of surface Rh bonded to 9 Rh, and to O of the species; its own record has a doubt; its sort is unchecked against measurements", "r²SCAN": -0.04, "RPBE": -0.08, "PBEsol": -0.07}, {"member": "Al(NMe2)3", "note": "3d5/2 of surface Rh bonded to 9 Rh, and to N and Al of the species; its sort is unchecked against measurements", "r²SCAN": -0.06, "RPBE": -0.11, "PBEsol": -0.11}], "agreement": {"margin": 0.1, "all methods": {"on_each_member's_sign": {"agree": 1, "disagree": 0, "too_close_to_tell": 7}, "on_each_pair's_order": {"agree": 7, "disagree": 0, "too_close_to_tell": 21}}, "RPBE against r²SCAN": {"on_each_member's_sign": {"agree": 1, "disagree": 0, "too_close_to_tell": 7}, "on_each_pair's_order": {"agree": 9, "disagree": 0, "too_close_to_tell": 19}, "mean_difference": -0.045, "mean_absolute_difference_as_percent_of_the_mean_size": null, "mean_absolute_difference_in_changes_between_members_as_percent_of_their_mean_size": null}, "PBEsol against r²SCAN": {"on_each_member's_sign": {"agree": 1, "disagree": 0, "too_close_to_tell": 7}, "on_each_pair's_order": {"agree": 7, "disagree": 0, "too_close_to_tell": 21}, "mean_difference": -0.065, "mean_absolute_difference_as_percent_of_the_mean_size": null, "mean_absolute_difference_in_changes_between_members_as_percent_of_their_mean_size": null}}}, {"quantity": "C 1s binding energy from the Fermi level, in eV", "methods_and_checks": ["Plane-wave PAW DFT in VASP 6.6.1, as the difference of total energies with and without a core hole, corrected on a surface for the hole's periodic images. Each functional takes the same structure, which r²SCAN+rVV10 in our DFT code relaxed, mostly from a learned potential's proposal. Each element's binding energies are tied to one measured line, so the functionals' agreement on their size shows little, and it's their changes between members that test them. The runs have a frozen core, and on our test molecules r²SCAN's 2p shifts of Al, Si, P and S were on average 6 to 7% larger than all-electron PySCF's, by up to 0.6 eV, and some metals' were off by as large a share or more. A small shift whose initial- and final-state parts nearly cancel can be off by a larger one. A member with unlike atoms of an element gives the sort that its note names. Unless the quantity names an element, that atom can be of another element from one member to the next, as the one that binds comes first. Outside metals each face has its own zero, its vacuum level, so a change of binding energy between faces includes that of their potentials, and spectra wouldn't show it as it stands. Members can differ in their site and coverage, and their own records have the known errors."], "members": [{"member": "AlMeCl2", "note": "1s of C in AlMeCl2, bonded to 3 H and Al, and to Rh of the surface; its sort is unchecked against measurements", "r²SCAN": 283.56, "RPBE": 283.6, "PBEsol": 283.6}, {"member": "AlHMe2", "note": "1s of C in AlHMe2, bonded to 3 H and Al, and to Rh of the surface; its sort is unchecked against measurements", "r²SCAN": 283.63, "RPBE": 283.68, "PBEsol": 283.69}, {"member": "AlMe2Cl", "note": "1s of C in AlMe2Cl, bonded to 3 H and Al, and to Rh of the surface; its sort is unchecked against measurements", "r²SCAN": 283.68, "RPBE": 283.71, "PBEsol": 283.72}, {"member": "AlMe3", "note": "1s of C in AlMe3, bonded to 3 H and Al, and to Rh of the surface; its sort is unchecked against measurements", "r²SCAN": 283.63, "RPBE": 283.68, "PBEsol": 283.68}, {"member": "AlH3(NMe3)", "note": "1s of C in AlH3(NMe3), bonded to 3 H and N; its own record has a doubt; its sort is unchecked against measurements. With a hole in every cell the work function is under 2 eV, so the species probably draws too many electrons.", "r²SCAN": 287.61, "RPBE": 287.47, "PBEsol": 287.39}, {"member": "AlMe2(OiPr)", "note": "1s of C in AlMe2(OiPr), bonded to 3 H and Al, and to Rh of the surface; its own record has a doubt; its sort is unchecked against measurements", "r²SCAN": 283.62, "RPBE": 283.67, "PBEsol": 283.67}, {"member": "Al(NMe2)3", "note": "1s of C in Al(NMe2)3, bonded to 3 H and N; its sort is unchecked against measurements", "r²SCAN": 285.39, "RPBE": 285.33, "PBEsol": 285.25}], "agreement": {"margin": 0.1, "all methods": {"on_each_member's_sign": {"agree": 7, "disagree": 0}, "on_each_pair's_order": {"agree": 12, "disagree": 0, "too_close_to_tell": 9}}, "RPBE against r²SCAN": {"on_each_member's_sign": {"agree": 7, "disagree": 0}, "on_each_pair's_order": {"agree": 12, "disagree": 0, "too_close_to_tell": 9}, "mean_difference": 0.00286, "mean_absolute_difference_as_percent_of_the_mean_size": 0.0, "mean_absolute_difference_in_changes_between_members_as_percent_of_their_mean_size": 5.1}, "PBEsol against r²SCAN": {"on_each_member's_sign": {"agree": 7, "disagree": 0}, "on_each_pair's_order": {"agree": 12, "disagree": 0, "too_close_to_tell": 9}, "mean_difference": -0.0171, "mean_absolute_difference_as_percent_of_the_mean_size": 0.0, "mean_absolute_difference_in_changes_between_members_as_percent_of_their_mean_size": 7.8}}}, {"quantity": "N 1s binding energy from the Fermi level, in eV", "methods_and_checks": ["Plane-wave PAW DFT in VASP 6.6.1, as the difference of total energies with and without a core hole, corrected on a surface for the hole's periodic images. Each functional takes the same structure, which r²SCAN+rVV10 in our DFT code relaxed, mostly from a learned potential's proposal. Each element's binding energies are tied to one measured line, so the functionals' agreement on their size shows little, and it's their changes between members that test them. The runs have a frozen core, and on our test molecules r²SCAN's 2p shifts of Al, Si, P and S were on average 6 to 7% larger than all-electron PySCF's, by up to 0.6 eV, and some metals' were off by as large a share or more. A small shift whose initial- and final-state parts nearly cancel can be off by a larger one. A member with unlike atoms of an element gives the sort that its note names. Unless the quantity names an element, that atom can be of another element from one member to the next, as the one that binds comes first. Outside metals each face has its own zero, its vacuum level, so a change of binding energy between faces includes that of their potentials, and spectra wouldn't show it as it stands. Members can differ in their site and coverage, and their own records have the known errors."], "members": [{"member": "AlH3(NMe3)", "note": "1s of N in AlH3(NMe3), bonded to 3 C and Al; its own record has a doubt; its sort is unchecked against measurements. With a hole in every cell the work function is under 2 eV, so the species probably draws too many electrons.", "r²SCAN": 402.25, "RPBE": 402.21, "PBEsol": 402.21}, {"member": "Al(NMe2)3", "note": "1s of N in Al(NMe2)3, bonded to 2 C and Al, and to Rh of the surface; its sort is unchecked against measurements", "r²SCAN": 398.61, "RPBE": 398.61, "PBEsol": 398.73}], "agreement": {"margin": 0.1, "all methods": {"on_each_member's_sign": {"agree": 2, "disagree": 0}, "on_each_pair's_order": {"agree": 1, "disagree": 0}}, "RPBE against r²SCAN": {"on_each_member's_sign": {"agree": 2, "disagree": 0}, "on_each_pair's_order": {"agree": 1, "disagree": 0}, "mean_difference": -0.02, "mean_absolute_difference_as_percent_of_the_mean_size": 0.0, "mean_absolute_difference_in_changes_between_members_as_percent_of_their_mean_size": 1.1}, "PBEsol against r²SCAN": {"on_each_member's_sign": {"agree": 2, "disagree": 0}, "on_each_pair's_order": {"agree": 1, "disagree": 0}, "mean_difference": 0.04, "mean_absolute_difference_as_percent_of_the_mean_size": 0.0, "mean_absolute_difference_in_changes_between_members_as_percent_of_their_mean_size": 4.4}}}]}